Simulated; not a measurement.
{"formula": "Tl8HgS4", "space_group": "R-3m", "property": "orbital make-up of the electronic states", "method": {"name": "r²SCAN+rVV10, with Löwdin's projections of the states", "program": "our DFT code", "known_error": "In our tests on 61 crystals, our DFT code and VASP agreed within 0.05 eV on a centre and 1 point on a share nine times in ten, but another choice of orbitals often changes a share by 10 to 60% of itself, and typically moves a centre by 0.1 eV, or by 0.3 for an early metal's d and 0.7 for a metal's p."}, "notes": ["Our DFT code projects the states on free atoms' orbitals, made orthogonal by Löwdin's method, and our own script averages over energy, so counts and shares are approximate.", "A shell's centre is the mean energy of the middle 80% of its filled states, over all its element's atoms, and its marks are the means around their 10% and 90% points. Its count includes its share of the bonds, so a formally empty shell has one too.", "Energies are from the Fermi level, and states are counted down to −17 eV. A shell may have gaps between its marks, so its centre is a mean and needn't be a level. Weight in a distant band can pull a mark far out, and the centre too.", "Densities of states are of both spins, and are converged to about 5%, except beside narrow peaks and in dips. Those at the Fermi level are averaged over about 0.1 eV, so beside a steep edge they take in its tail.", "The rest of the states lies in shells that aren't named, such as most elements' outer s, or in no orbital, as between the atoms. Most metals' empty p shells aren't projected on, so their neighbours' counts and shares take in part of that weight.", "These states are calculated without spin–orbit coupling, which would split Hg 5d and Tl 6p."], "caution": "The crystal's structure or ground state is in some doubt; see the notes after the results.", "structure": {"cell": {"a": 8.231, "c": 21.007}, "sites": [["Tl", "6c", 0, 0, 0.2488], ["Tl", "18h", 0.1617, 0.8383, 0.5797], ["Hg", "3a", 0, 0, 0], ["S", "3b", 0, 0, 0.5], ["S", "9d", 0.5, 0, 0.5]], "relaxed_in": "r²SCAN+rVV10", "starting_structure": "a calculated one from the Alexandria database"}, "values": {"filled_shells": {"Tl 6s": {"electrons_per_atom": 1.8, "centre_eV": -5.47, "lower_mark_eV": -7.5, "upper_mark_eV": -1.7}, "Tl 6p": {"electrons_per_atom": 1.1, "centre_eV": null, "lower_mark_eV": null, "upper_mark_eV": -1.5}, "Hg 5d": {"electrons_per_atom": 9.9, "centre_eV": -7.56, "lower_mark_eV": -7.8, "upper_mark_eV": -7.1}, "S 3p": {"electrons_per_atom": 4.6, "centre_eV": -3.02, "lower_mark_eV": -6.5, "upper_mark_eV": -1.5}}, "states_at_the_fermi_level_per_eV_per_atom": 0.005, "mean_states_per_eV_per_atom_in_ranges_from_the_fermi_level": {"−1.5 to 0 eV": 0.21, "−0.3 to 0 eV": 0.008, "0 to 0.3 eV": 0.03, "0 to 1.5 eV": 0.32}, "shares_at_the_fermi_level_percent": {"Tl 6p": 62, "S 3p": 11, "Tl 6s": 10, "the rest": 17}, "states_at_the_fermi_level_per_eV_per_atom_of_its_element": {"Tl 6s": 0.001, "Tl 6p": 0.005, "Hg 5d": 0.0, "S 3p": 0.002}}, "ground_state": {"method": "r²SCAN+rVV10", "program": "our DFT code", "energy_above_hull_meV_per_atom": 61, "magnetic_order": "none"}, "notes_on_the_results": {"notes": ["Part of Tl 6p lies far down, among the s bands, which pull its lower mark down to −12.4 eV, and can pull its centre too, which comes out at −4.30 eV, so neither is given as a value.", "Within 1.5 eV of the Fermi level the density of states, per eV and atom and averaged over about 0.1 eV, is highest (0.59) at +1.45 eV. Within 1.5 eV of the Fermi level it is lowest (0.003) at −0.05 eV.", "The remaining notes are on the crystal's structure and ground state.", "The ground state's bands, in r²SCAN+rVV10, touch or overlap only slightly, and that functional can close a real gap."]}, "run_times": {"this_property": ["Our DFT code, r²SCAN+rVV10 single point with density of states (13 atoms, 6×6×6 k-mesh, 10×10×10 k-mesh for the density of states): 50 s on 16 vCPUs (Intel Xeon)."]}}